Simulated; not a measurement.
{"material": "amorphous Y₆₄Zr₃₆ oxide", "family": "amorphous high-κ oxides", "design": {"base": "Y", "second": "Zr", "second_percent": 36, "third": null, "third_percent": 0, "fourth": null, "fourth_percent": 0, "nitrogen": 0}, "nominal_atomic_percent": {"O": 62.69, "Y": 23.88, "Zr": 13.43}, "method": "One cell of this glass, which learned potentials quenched from the melt and DFT then relaxed. One cell's values scatter about the glass's. Springs kept the hot anions from pairing. So fast a quench leaves more disorder than a real glass has, and the composition may really crystallise or unmix. VASP then calculated the cells in r²SCAN+rVV10 at one k-point, without spin. A cell counts as relaxed if no force is over 0.15 eV/Å. A learned potential proposes how the ions follow a strain or a field, and directions in which it slides are pinned. That can leave one cell's modulus a fifth too high. The moduli are Voigt's averages, an upper bound. Neighbours are counted within 1.32 times the cation's usual distance to its three nearest anions, and their means are over the cations. The mean bond length averages each kind of bond's median. The formation energy is from the elements' crystals and molecules, whose runs had their own cutoff and k-meshes, with no correction. The electrons' responses are plain r²SCAN's. The spectrum is of independent electrons on a finer mesh, with the empty bands raised by HSE06's shift. Tauc's line is fitted where α is 30,000 to 200,000 per cm, and no gap is given where it ends well below the cells' lowest transitions. The index is at 633 nm, from ε∞ in a finite field, with that spectrum's dispersion.", "check_against_measurements": {"summary": "Against measurements on dense films and bulk glasses of oxides and oxynitrides, this method's mean error, and its root-mean-square error in a change, were: density 1% low and 5% (45 cases); Young's modulus 18% low and 21% (29 cases); index 1% high and 3% (34 cases); dielectric constant κ 3% low and 37% (76 cases); Tauc gap 13% low and 23% (31 cases, and 1 with no value). Over amorphous materials of all sorts, they were 1% high and 2% for 50 bond lengths, and 1% high and 13% for 53 coordination numbers. No formation energy or thermal conductivity was compared.", "properties": {"density": {"bar": "met", "least_change_taken_as_resolved": "12%"}, "Young's modulus": {"bar": "missed, with an error in a change of 21% (23% among films), against a bar of 11% and 64% for predicting no change", "least_change_taken_as_resolved": "26%"}, "refractive index": {"bar": "missed, with an error in a change of 4.1% among films, against a bar of 3.5% and 19% for predicting no change", "least_change_taken_as_resolved": "7%"}, "dielectric constant κ": {"bar": "missed, with an error in a change of 37% (45% among films), against a bar of 15% and 90% for predicting no change", "least_change_taken_as_resolved": "57%"}, "Tauc gap": {"bar": "missed, with an error in a change of 23%, against a bar of 9% and 39% for predicting no change", "least_change_taken_as_resolved": "26%"}, "mean bond length": {"bar": "missed, with an error in a change of 2.7% among films, against a bar of 2% and 22% for predicting no change", "least_change_taken_as_resolved": "4%"}, "mean coordination number": {"bar": "missed, with an error in a change of 13% (15% among films), against a bar of 10% and 69% for predicting no change", "least_change_taken_as_resolved": "17%"}}}, "known_limit": "In the comparison with measurements, five of nine films with much La or Zr had a calculated κ of 1.6 to 1.8 times the measured one, though two of LaLuO₃ had a third too little. So a rise in κ that comes from adding either may not be real.", "atoms_in_the_cell": {"O": 62, "Y": 24, "Zr": 13}, "density_g_per_cm3": 5.391, "youngs_modulus_gpa": 135.666, "mean_coordination": 6.514, "mean_bond_length_angstrom": 2.24, "formation_energy_ev_per_atom": -3.814, "bulk_modulus_gpa": 121.7, "shear_modulus_gpa": 51.615, "failures": [], "structure_from_the_learned_potential": {"cubic_cell_side_angstrom": 10.988, "positions_angstrom": {"O": [[0.685, 2.202, 5.139], [1.413, 5.406, 3.166], [1.054, 7.062, 6.009], [8.722, 2.848, 7.132], [1.279, 8.252, 3.55], [3.995, 3.21, 10.773], [0.694, 2.836, 2.283], [9.425, 5.722, 6.238], [6.19, 9.358, 2.383], [0.416, 6.781, 0.912], [9.162, 8.673, 8.444], [9.805, 3.397, 9.752], [9.276, 3.273, 1.497], [4.094, 3.271, 7.95], [6.578, 5.517, 7.088], [0.771, 8.821, 8.555], [3.86, 3.668, 2.403], [9.062, 0.277, 5.409], [6.151, 6.195, 1.932], [8.779, 5.858, 1.063], [6.564, 3.624, 1.599], [0.875, 6.087, 8.892], [9.134, 8.551, 5.727], [3.281, 4.486, 5.336], [10.635, 0.564, 8.289], [6.393, 8.345, 8.215], [8.616, 0.371, 2.529], [6.281, 0.679, 4.476], [6.229, 5.002, 4.223], [6.642, 0.059, 10.515], [3.965, 7.332, 2.986], [3.378, 6.073, 0.155], [6.079, 8.957, 4.884], [9.757, 5.135, 3.486], [3.582, 1.587, 4.046], [3.967, 0.419, 10.54], [2.554, 0.804, 7.774], [5.439, 0.455, 7.421], [7.966, 3.006, 3.955], [0.968, 4.17, 0.102], [3.647, 10.226, 5.255], [1.465, 1.212, 10.904], [8.894, 8.98, 0.007], [3.378, 10.266, 2.242], [8.973, 6.059, 9.074], [5.391, 0.967, 1.911], [0.741, 9.364, 0.314], [7.833, 7.026, 3.673], [6.24, 8.485, 10.819], [0.295, 0.223, 2.718], [5.885, 5.429, 10.257], [8.05, 10.866, 7.912], [7.086, 2.608, 9.955], [3.441, 8.663, 8.222], [3.521, 5.937, 8.155], [9.516, 0.827, 0.051], [4.51, 6.91, 5.712], [1.106, 3.329, 7.949], [5.793, 2.988, 5.944], [0.632, 10.497, 6.042], [3.578, 8.828, 10.894], [9.465, 8.782, 2.669]], "Y": [[9.944, 1.872, 3.619], [4.929, 9.229, 6.768], [3.203, 1.682, 1.276], [2.108, 10.338, 9.682], [5.124, 1.858, 9.37], [2.114, 3.377, 3.878], [7.285, 1.238, 6.297], [7.703, 7.8, 1.46], [8.097, 7.128, 7.309], [7.912, 4.642, 10.384], [10.512, 7.644, 10.028], [4.728, 7.259, 9.673], [8.05, 9.793, 4.058], [2.6, 6.611, 4.525], [10.365, 4.657, 7.985], [2.272, 7.87, 1.455], [7.825, 4.304, 5.761], [10.226, 7.119, 4.417], [5.573, 2.799, 3.62], [2.504, 4.365, 9.457], [1.655, 10.284, 4.127], [4.002, 1.572, 6.288], [7.492, 1.597, 1.1], [8.83, 1.625, 9.037]], "Zr": [[10.941, 2.433, 0.318], [4.894, 10.503, 3.645], [7.861, 4.872, 2.687], [10.179, 10.207, 1.37], [0.872, 1.524, 7.07], [4.789, 4.867, 0.949], [7.545, 9.497, 9.487], [9.913, 10.007, 6.981], [5.73, 7.039, 3.939], [1.899, 7.386, 7.75], [10.983, 5.056, 1.753], [5.064, 10.037, 0.644], [4.684, 4.873, 6.747]]}}, "structure_relaxed_by_dft": {"cubic_cell_side_angstrom": 10.992, "positions_angstrom": {"O": [[0.694, 2.197, 5.137], [1.403, 5.431, 3.174], [1.057, 7.049, 6.012], [8.728, 2.848, 7.137], [1.288, 8.274, 3.557], [4.001, 3.209, 10.786], [0.698, 2.861, 2.28], [9.429, 5.726, 6.239], [6.211, 9.363, 2.376], [0.408, 6.786, 0.92], [9.169, 8.676, 8.444], [9.811, 3.397, 9.752], [9.266, 3.244, 1.501], [4.102, 3.265, 7.957], [6.587, 5.512, 7.091], [0.77, 8.83, 8.551], [3.85, 3.676, 2.408], [9.069, 0.283, 5.399], [6.144, 6.203, 1.944], [8.778, 5.839, 1.07], [6.556, 3.628, 1.6], [0.876, 6.092, 8.906], [9.136, 8.554, 5.724], [3.281, 4.509, 5.334], [10.644, 0.562, 8.296], [6.394, 8.348, 8.214], [8.622, 0.363, 2.52], [6.27, 0.678, 4.478], [6.233, 5.005, 4.23], [6.646, 0.059, 10.518], [3.971, 7.373, 2.992], [3.38, 6.076, 0.163], [6.091, 8.959, 4.88], [9.75, 5.11, 3.502], [3.567, 1.588, 4.044], [3.97, 0.417, 10.542], [2.558, 0.798, 7.783], [5.446, 0.452, 7.42], [7.952, 2.988, 3.962], [0.948, 4.185, 0.092], [3.645, 10.22, 5.251], [1.469, 1.216, 10.916], [8.895, 8.986, 0.01], [3.381, 10.287, 2.235], [8.976, 6.067, 9.073], [5.397, 0.971, 1.916], [0.739, 9.364, 0.309], [7.839, 7.03, 3.668], [6.246, 8.479, 10.82], [0.295, 0.238, 2.706], [5.893, 5.437, 10.267], [8.062, 10.873, 7.912], [7.095, 2.605, 9.966], [3.444, 8.667, 8.229], [3.522, 5.934, 8.161], [9.526, 0.826, 0.051], [4.522, 6.924, 5.718], [1.11, 3.327, 7.954], [5.787, 2.988, 5.94], [0.636, 10.504, 6.042], [3.581, 8.831, 10.902], [9.473, 8.778, 2.666]], "Y": [[9.941, 1.873, 3.621], [4.925, 9.219, 6.764], [3.203, 1.671, 1.292], [2.113, 10.345, 9.682], [5.128, 1.852, 9.379], [2.11, 3.398, 3.885], [7.289, 1.241, 6.292], [7.705, 7.793, 1.456], [8.099, 7.133, 7.301], [7.917, 4.641, 10.378], [10.525, 7.652, 10.031], [4.725, 7.259, 9.68], [8.055, 9.794, 4.052], [2.611, 6.634, 4.529], [10.38, 4.667, 7.991], [2.266, 7.881, 1.46], [7.836, 4.303, 5.764], [10.234, 7.119, 4.415], [5.569, 2.794, 3.623], [2.506, 4.361, 9.465], [1.66, 10.316, 4.129], [4.003, 1.562, 6.294], [7.495, 1.597, 1.102], [8.842, 1.618, 9.049]], "Zr": [[10.942, 2.436, 0.33], [4.9, 10.49, 3.639], [7.85, 4.872, 2.697], [10.181, 10.211, 1.365], [0.873, 1.521, 7.074], [4.79, 4.862, 0.95], [7.548, 9.497, 9.484], [9.916, 10.015, 6.983], [5.737, 7.042, 3.937], [1.898, 7.388, 7.755], [10.979, 5.056, 1.758], [5.072, 10.038, 0.637], [4.686, 4.873, 6.748]]}}, "run_times": ["melt and quench on the learned potential PET-MAD-S 1.6 (with VASP's single points, to correct its pressure), 6 runs (99 to 102 atoms): 6,467 to 18,135 s each on 4 vCPUs (AMD EPYC).", "r²SCAN+rVV10 relaxation in VASP, 6 runs (99 to 102 atoms): 412 to 1,031 s each on 16 vCPUs (AMD EPYC, Intel Xeon).", "r²SCAN response to a field in VASP, 4 runs (99 to 102 atoms): 1,726 to 3,500 s each on 16 vCPUs (AMD EPYC).", "r²SCAN+rVV10 force constants in VASP, 4 runs (99 to 102 atoms): 616 to 1,009 s each on 16 vCPUs (AMD EPYC).", "r²SCAN+rVV10 elastic constants in VASP, 5 runs (99 to 102 atoms): 948 to 1,249 s each on 16 vCPUs (AMD EPYC).", "HSE06 levels in VASP, 4 runs (99 to 102 atoms): 223 to 540 s each on 16 vCPUs (AMD EPYC, Intel Xeon).", "r²SCAN optical spectrum in VASP, 4 runs (99 to 102 atoms): 659 to 1,507 s each on 16 vCPUs (AMD EPYC).", "r²SCAN+rVV10 elastic constants in VASP, with no result: 1,279 s on 16 vCPUs (AMD EPYC)."]}